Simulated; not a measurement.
{"formula": "Sr2GaAlTe5", "space_group": "Cmc2_1", "property": "band gap", "method": {"name": "HSE06, without phonons or spin–orbit coupling, but for the values that name the coupling", "program": "dft", "known_error": "In our tests on 150 semiconductors to which it gave 1 to 4 eV, HSE06 missed the measured gap by 0.3 eV on average, and was up to about 1 eV too narrow in ionic ones."}, "notes": ["The change that spin–orbit coupling makes to the gap is from HSE06 made self-consistent with it.", "In our tests on 16 gaps under 4 eV, HSE06 with the coupling was 0.2 eV narrower than measured on average, and it can be 1 eV narrower in an ionic crystal.", "Coordinates of k are in the reciprocal axes of the conventional cell."], "structure": {"cell": {"a": 4.189, "b": 20.426, "c": 13.276}, "sites": [["Sr", "4a", 0, 0.1146, 0], ["Sr", "4a", 0, 0.1203, 0.3824], ["Ga", "4a", 0, 0.4341, 0.2291], ["Al", "4a", 0, 0.2294, 0.6568], ["Te", "4a", 0, 0.0417, 0.6167], ["Te", "4a", 0, 0.2806, 0.0164], ["Te", "4a", 0, 0.3105, 0.2937], ["Te", "4a", 0, 0.3558, 0.6886], ["Te", "4a", 0, 0.4943, 0.3995]], "relaxed_in": "r²SCAN+rVV10", "starting_structure": "a calculated one from the Alexandria database"}, "values": {"band_gap_eV": 1.25, "gap_type": "indirect", "valence_top_at": "Γ", "conduction_bottom_at": "zone-boundary point k = (0, 1, 0)", "least_direct_gap_eV": 1.33, "least_direct_gap_at": "Γ", "band_gap_with_spin_orbit_eV": 1.0, "least_direct_gap_with_spin_orbit_eV": 1.07}, "ground_state": {"method": "r²SCAN+rVV10", "program": "dft", "energy_above_hull_meV_per_atom": 72, "band_gap_eV": 0.9, "band_gap_with_spin_orbit_eV": 0.7, "magnetic_order": "none"}, "run_times": {"this_property": ["HSE06 single point with band energies (18 atoms, 24 k-points, bands at 5 k-points): 30 s on 32 vCPUs (AMD EPYC).", "HSE06 single point with band energies (18 atoms, 10 k-points, bands at 1 k-point): 28 s on 16 vCPUs (AMD EPYC).", "HSE06+SOC single point with band energies (18 atoms, 10 k-points, bands at 1 k-point): 97 s on 32 vCPUs (AMD EPYC).", "Together these used 75 vCPU-minutes."]}}